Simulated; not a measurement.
{"formula": "Sr2MgNiSn6", "space_group": "P-3m1", "property": "plasma frequency and Fermi velocity", "method": {"name": "r²SCAN", "program": "The DFT code and BoltzTraP2 26.3.1", "known_error": "In our tests on 28 metals, its plasma frequencies missed the measured ones by 13% in the median and were mostly too high, most of all in the magnets Fe and FeSn, at 1.7 and 2.6 times the measured."}, "notes": ["BoltzTraP2 interpolated the bands from 1766 irreducible k-points. The sums over the Fermi surface are at 300 K, without spin–orbit coupling. The plasma frequency is Drude's, unscreened. All electrons are taken to have one mean free path λ, which isn't calculated. Correlations that make electrons heavier are left out.", "The remaining notes are on the crystal's structure and ground state.", "r²SCAN puts grey tin, the reference for Sn, about 0.1 eV per atom too far below white tin, the metal (against the real difference in Mehl et al., arXiv:2010.07168). So a metal's formation energy can be about 0.1 eV too high for each Sn atom, as our fit to measured intermetallics also finds, with a wide scatter. That changes its energy above the hull only where elemental Sn is a competing phase."], "structure": {"cell": {"a": 6.954, "c": 6.402}, "sites": [["Sr", "2d", "1/3", "2/3", 0.1845], ["Mg", "1a", 0, 0, 0], ["Ni", "1b", 0, 0, 0.5], ["Sn", "6i", 0.1891, 0.8109, 0.698]], "relaxed_in": "r²SCAN", "starting_structure": "a calculated one from the Alexandria database"}, "values": {"plasma_frequency_eV": 3.76, "rms_fermi_velocity_1e5_m_per_s": 5.22, "resistivity_times_mean_free_path_1e-16_ohm_m2": 19.9, "lowest_plasma_frequency_eV": 3.0, "highest_plasma_frequency_eV": 4.09, "resistivity_times_mean_free_path_along_best_axis_1e-16_ohm_m2": 16.8, "resistivity_times_mean_free_path_along_worst_axis_1e-16_ohm_m2": 32.2}, "ground_state": {"method": "r²SCAN", "program": "dft", "energy_above_hull_meV_per_atom": 129, "magnetic_order": "none"}, "notes_on_the_results": {"notes": ["The plasma frequency is 4.09 eV in the ab plane and 3.00 along c, with a root mean square of 3.76. On their own k-mesh, these sums have 0.53 states per eV and atom at the Fermi level.", "The resistivity times λ is 16.8 × 10⁻¹⁶ Ω m² in the ab plane and 32.2 along c, with a harmonic mean of 19.9."]}, "run_times": {"this_property": ["r²SCAN single point with band energies (10 atoms, 180 k-points, bands at 51 k-points): 44 s on 4 vCPUs (Intel Xeon).", "r²SCAN single point with band energies, 8 runs (10 atoms, 180 k-points): from 8 s (bands at 100 k-points) to 37 s (bands at 1,766 k-points) on 16 vCPUs, summing to 2.6 min.", "BoltzTraP2, band interpolation and Boltzmann transport, 5 runs (10 atoms, 6 bands): from 4 s (51 irreducible k-points) to 28 s (1,766 irreducible k-points) on 4 vCPUs (AMD EPYC), summing to 54 s.", "Together these used 48 vCPU-minutes."]}}